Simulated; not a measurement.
{"material": "V₃Ir on BP(110)", "family": "metallic compounds on III–V and II–VI semiconductors", "design": {"semiconductor": "BP", "face": "(110)", "contact": "V3Ir"}, "name": "V₃Ir on BP(110)", "semiconductor": "BP", "semiconductor_face": "(110)", "contact": "V3Ir", "contact_structure": "relaxed from COD 1523683", "contact_space_group": "Pm-3n", "spin": "none, so any magnetic order is left out", "terminating_element": null, "segregated_element": null, "method": "Periodic cells of alternating semiconductor and contact, each with two interfaces and its own orientation of the contact, which takes the strain. The learned potential PET-MAD chose each cell's endings and arrangement. Our DFT code then relaxed all but the semiconductor's middle in r²SCAN (PAW, 480 eV). A barrier joins r²SCAN's Fermi level to the bulk's HSE06 band edges through the electrostatic potential in that middle, with spin–orbit coupling in the valence edge. It and the interface energy are means of the cell's two interfaces. The interface energy is against the bulk semiconductor and the strained contact, whose strain energy is the learned potential's, at the chemical potentials given, which are in the middle of any range that is left free, and against the pure element for any added atoms. That with no reservoir has each cell at the potentials that favour it least, of those that the two crystals allow. A relaxation has settled once its forces are under 0.12 eV/Å and the next step promises under 0.03 eV, or once they are under 0.35 eV/Å and two steps have gained under 0.03 eV.", "check_against_measurements": {"summary": "This method failed its comparison with measurements on such contacts. Against 47 published barriers of cleanly laid contacts on III–V crystals, nearly all pure metals and two on an antimony-covered face, it was 0.30 eV off (root mean square), and 0.19 eV too low on average. The difference between two contacts on one crystal was 0.22 eV off, which is worse than the 0.17 eV of predicting none, though the difference between two semiconductors under one metal did beat that. These compounds, the ordered alloys and interface energies are unchecked. So these values are this method's, and aren't known to be a real contact's.", "properties": {}}, "notes": ["with one cell, the barrier is that of the arrangement found, and another search could give a different one", "every interface is clean and at 0 K; the search lets the outer 3 to 4 Å of each crystal mix, which for a reactive metal can take up most or all of the contact, as that may be only 11 Å thick", "the search is short and can miss the lowest arrangement, and the barriers have no image lowering or band bending", "the k-mesh is shifted to leave out the zone's centre, so states at a band's very edge aren't sampled; a negative barrier means that the Fermi level lies in the band, and its size is rough", "VASP supplied the band edges' small steps from the k-mesh to the true extrema, and the spin–orbit shift"], "electron_barrier_eV": 1.29, "hole_barrier_eV": 0.65, "hse06_band_gap_eV": 1.95, "interface_energy_J_per_m2": 1.56, "interface_energy_with_no_reservoir_J_per_m2": 2.13, "values_are": "means over the cells", "cells_without_a_result": 0, "barrier_standard_error_eV": 0.15, "barrier_standard_error_is": "from the difference between a cell's two interfaces", "chemical_potentials_against_the_elements_eV": {"B": -0.48, "P": -0.48, "V": -0.38, "Ir": -1.13}, "cells": [{"contact_face": "(110)", "contact_strains_percent": [-4.7, -4.7], "area_angstrom2": 58.1, "formula": "B55Ir12P55V47", "electron_barrier_eV": 1.29, "hole_barrier_eV": 0.65, "interface_energy_J_per_m2": 1.56, "rough_electron_barriers_at_the_semiconductors_upper_and_lower_faces_from_the_field_in_its_middle_eV": [1.14, 1.44], "k_mesh": [4, 4, 1], "largest_force_eV_per_angstrom": 0.091, "relaxation_settled": true, "thickest_mixed_layer_angstrom": 1.3, "contact_atoms": 59, "contact_atoms_over_3.6_angstrom_from_the_semiconductors": 33, "structure_from_the_learned_potential": {"lattice_angstrom": [[6.409, 4.532, 0.0], [-6.409, 4.532, 0.0], [4.214, -0.162, 34.902]], "species": ["Ir", "Ir", "Ir", "Ir", "V", "V", "V", "V", "V", "V", "V", "V", "B", "B", "V", "V", "B", "B", "P", "P", "P", "P", "P", "P", "P", "P", "B", "B", "B", "B", "B", "P", "B", "P", "B", "P", "B", "P", "B", "P", "B", "P", "B", "P", "B", "P", "B", "P", "B", "P", "B", "P", "B", "P", "B", "P", "B", "P", "B", "P", "B", "P", "B", "P", "B", "P", "B", "P", "B", "P", "B", "P", "B", "P", "B", "P", "B", "P", "B", "P", "B", "P", "B", "P", "B", "P", "B", "P", "B", "P", "B", "P", "B", "P", "P", "B", "P", "B", "B", "P", "B", "P", "B", "P", "B", "B", "P", "P", "P", "B", "B", "P", "P", "B", "B", "B", "P", "P", "V", "B", "B", "P", "P", "P", "V", "V", "B", "V", "V", "V", "V", "V", "V", "V", "V", "V", "V", "Ir", "Ir", "Ir", "Ir", "V", "V", "V", "V", "V", "V", "V", "V", "V", "V", "V", "V", "Ir", "Ir", "Ir", "Ir", "V", "V", "V", "V", "V", "V", "V", "V", "V", "V", "V", "V"], "cartesian_positions_angstrom": [[-5.571, 4.366, -12.275], [0.838, 4.366, -12.275], [-2.326, 6.608, -12.24], [-2.326, 2.075, -12.24], [0.008, 6.602, -11.323], [0.008, 2.071, -11.323], [-1.475, 4.263, -11.021], [4.934, 4.263, -11.02], [-3.889, 5.487, -10.644], [2.52, 5.487, -10.644], [2.304, 3.173, -10.554], [-4.105, 3.172, -10.554], [-5.899, 4.89, -10.072], [0.51, 4.889, -10.072], [-1.705, 6.516, -9.513], [-1.706, 1.984, -9.513], [1.194, 1.836, -9.09], [1.194, 6.368, -9.09], [-2.79, 4.123, -8.98], [3.619, 4.123, -8.98], [0.058, 7.974, -8.906], [0.058, 3.442, -8.906], [1.557, 1.116, -7.248], [1.557, 5.646, -7.248], [-1.565, 5.724, -7.185], [-1.564, 1.192, -7.185], [-0.006, 9.017, -7.154], [-0.007, 4.485, -7.153], [3.24, 4.635, -7.146], [-3.17, 4.635, -7.146], [1.592, 6.799, -5.632], [0.004, 3.386, -5.582], [-1.586, 6.82, -5.581], [-3.207, 3.398, -5.631], [-1.586, 2.289, -5.581], [3.203, 3.399, -5.632], [1.593, 2.267, -5.632], [0.004, 7.919, -5.582], [-3.205, 4.532, -4.006], [1.602, 5.665, -4.006], [0.0, 0.0, -4.006], [-1.602, 5.665, -4.006], [0.0, 4.532, -4.006], [-1.602, 1.133, -4.006], [3.205, 4.532, -4.006], [1.602, 1.133, -4.006], [-1.602, 6.798, -2.403], [-3.205, 3.399, -2.403], [1.602, 2.266, -2.403], [0.0, 7.931, -2.403], [1.602, 6.798, -2.403], [0.0, 3.399, -2.403], [-1.602, 2.266, -2.403], [3.205, 3.399, -2.403], [-6.409, 4.532, -0.801], [-1.602, 5.665, -0.801], [3.205, 4.532, -0.801], [1.602, 1.133, -0.801], [-3.205, 4.532, -0.801], [1.602, 5.665, -0.801], [0.0, 4.532, -0.801], [-1.602, 1.133, -0.801], [1.602, 2.266, 0.801], [0.0, 7.931, 0.801], [-1.602, 2.266, 0.801], [3.205, 3.399, 0.801], [-1.602, 6.798, 0.801], [-3.205, 3.399, 0.801], [1.602, 6.798, 0.801], [0.0, 3.399, 0.801], [3.205, 4.532, 2.403], [1.602, 1.133, 2.403], [0.0, 4.532, 2.403], [-1.602, 1.133, 2.403], [0.0, 0.0, 2.403], [-1.602, 5.665, 2.403], [-3.205, 4.532, 2.403], [1.602, 5.665, 2.403], [-1.602, 2.266, 4.006], [3.205, 3.399, 4.006], [1.602, 6.798, 4.006], [0.0, 3.399, 4.006], [1.602, 2.266, 4.006], [0.0, 7.931, 4.006], [-1.602, 6.798, 4.006], [-3.205, 3.399, 4.006], [-0.004, 4.53, 5.62], [-1.602, 1.131, 5.608], [-3.208, 4.534, 5.601], [1.599, 5.66, 5.614], [3.202, 4.53, 5.612], [1.598, 1.133, 5.612], [-0.001, -0.003, 5.61], [-1.605, 5.666, 5.617], [-3.213, 3.392, 7.191], [-1.605, 2.269, 7.207], [-0.002, 7.926, 7.217], [1.595, 6.793, 7.216], [1.592, 2.259, 7.219], [3.193, 3.392, 7.22], [-1.601, 6.797, 7.228], [0.001, 3.399, 7.24], [-3.211, 4.569, 8.744], [4.807, 5.629, 8.794], [-0.007, -0.002, 8.807], [3.193, 4.54, 8.813], [-1.593, 5.648, 8.838], [1.574, 1.135, 8.843], [1.586, 5.676, 8.857], [0.004, 4.533, 8.856], [-1.611, 2.265, 10.311], [-3.165, 3.449, 10.319], [3.173, 3.314, 10.353], [-1.602, 6.809, 10.39], [1.536, 6.884, 10.404], [1.554, 2.263, 10.41], [-0.065, 7.988, 10.452], [-0.033, 3.401, 10.526], [3.078, 5.898, 11.54], [-2.83, 4.101, 12.051], [3.271, 3.92, 12.149], [-1.399, 6.34, 12.362], [-1.242, 1.881, 12.48], [-4.647, 4.332, 12.677], [1.196, 2.12, 12.714], [5.81, 4.161, 12.838], [1.798, 4.368, 12.837], [-0.526, 4.159, 12.906], [1.11, 6.452, 12.936], [-2.924, 2.999, 13.925], [3.51, 5.276, 13.934], [-2.918, 5.3, 13.961], [3.452, 2.993, 14.004], [-0.529, 6.458, 14.748], [-0.488, 1.915, 14.785], [1.048, 4.194, 14.806], [-5.379, 4.199, 14.849], [1.864, 6.446, 15.671], [-1.329, 4.171, 15.672], [5.074, 4.173, 15.693], [1.865, 1.916, 15.709], [-2.125, 6.437, 16.561], [-2.135, 1.913, 16.559], [-3.722, 4.172, 16.578], [2.68, 4.188, 16.58], [0.264, 0.782, 17.442], [0.266, 5.317, 17.422], [0.269, 7.576, 17.43], [0.262, 3.052, 17.435], [2.672, 1.914, 18.296], [2.674, 6.446, 18.289], [-2.132, 4.18, 18.295], [4.279, 4.179, 18.303], [-4.538, 4.178, 19.174], [1.87, 4.181, 19.173], [-1.34, 1.917, 19.177], [-1.338, 6.447, 19.176], [1.07, 1.914, 20.046], [1.068, 6.445, 20.047], [5.886, 4.182, 20.065], [-0.521, 4.184, 20.066], [3.461, 5.315, 20.934], [-2.946, 5.315, 20.933], [3.467, 3.052, 20.939], [-2.942, 3.052, 20.938], [-0.532, 1.93, 21.756], [-0.532, 6.462, 21.757], [-5.304, 4.17, 21.807], [1.105, 4.17, 21.808]]}, "structure_relaxed_in_r2scan": {"lattice_angstrom": [[6.409, 4.532, 0.0], [-6.409, 4.532, 0.0], [4.211, -0.121, 34.912]], "species": ["Ir", "Ir", "Ir", "Ir", "V", "V", "V", "V", "V", "V", "V", "V", "B", "B", "V", "V", "B", "B", "P", "P", "P", "P", "P", "P", "P", "P", "B", "B", "B", "B", "B", "P", "B", "P", "B", "P", "B", "P", "B", "P", "B", "P", "B", "P", "B", "P", "B", "P", "B", "P", "B", "P", "B", "P", "B", "P", "B", "P", "B", "P", "B", "P", "B", "P", "B", "P", "B", "P", "B", "P", "B", "P", "B", "P", "B", "P", "B", "P", "B", "P", "B", "P", "B", "P", "B", "P", "B", "P", "B", "P", "B", "P", "B", "P", "P", "B", "P", "B", "B", "P", "B", "P", "B", "P", "B", "B", "P", "P", "P", "B", "B", "P", "P", "B", "B", "B", "P", "P", "V", "B", "B", "P", "P", "P", "V", "V", "B", "V", "V", "V", "V", "V", "V", "V", "V", "V", "V", "Ir", "Ir", "Ir", "Ir", "V", "V", "V", "V", "V", "V", "V", "V", "V", "V", "V", "V", "Ir", "Ir", "Ir", "Ir", "V", "V", "V", "V", "V", "V", "V", "V", "V", "V", "V", "V"], "cartesian_positions_angstrom": [[-5.577, 4.333, -12.253], [0.83, 4.336, -12.252], [-2.307, 6.568, -12.246], [-2.305, 2.034, -12.247], [0.012, 6.577, -11.366], [0.014, 2.044, -11.366], [-1.466, 4.218, -10.941], [4.946, 4.21, -10.936], [-3.881, 5.451, -10.635], [2.529, 5.451, -10.636], [2.326, 3.138, -10.556], [-4.085, 3.135, -10.557], [-5.929, 4.892, -10.076], [0.479, 4.894, -10.074], [-1.763, 6.536, -9.493], [-1.762, 2.006, -9.496], [1.186, 1.814, -9.111], [1.184, 6.345, -9.11], [-2.827, 4.061, -8.931], [3.581, 4.06, -8.929], [0.047, 7.967, -8.91], [0.048, 3.436, -8.91], [1.547, 1.116, -7.254], [1.547, 5.648, -7.254], [-1.563, 5.718, -7.179], [-1.563, 1.187, -7.18], [-0.006, 9.008, -7.161], [-0.005, 4.476, -7.16], [3.231, 4.634, -7.135], [-3.178, 4.633, -7.136], [1.588, 6.8, -5.632], [0.002, 3.387, -5.58], [-1.587, 6.82, -5.58], [-3.211, 3.399, -5.622], [-1.587, 2.288, -5.58], [3.198, 3.399, -5.621], [1.588, 2.268, -5.633], [0.002, 7.919, -5.58], [-3.205, 4.532, -4.006], [1.602, 5.665, -4.006], [0.0, 0.0, -4.006], [-1.602, 5.665, -4.006], [0.0, 4.532, -4.006], [-1.602, 1.133, -4.006], [3.205, 4.532, -4.006], [1.602, 1.133, -4.006], [-1.602, 6.798, -2.403], [-3.205, 3.399, -2.403], [1.602, 2.266, -2.403], [0.0, 7.931, -2.403], [1.602, 6.798, -2.403], [0.0, 3.399, -2.403], [-1.602, 2.266, -2.403], [3.205, 3.399, -2.403], [-6.409, 4.532, -0.801], [-1.602, 5.665, -0.801], [3.205, 4.532, -0.801], [1.602, 1.133, -0.801], [-3.205, 4.532, -0.801], [1.602, 5.665, -0.801], [0.0, 4.532, -0.801], [-1.602, 1.133, -0.801], [1.602, 2.266, 0.801], [0.0, 7.931, 0.801], [-1.602, 2.266, 0.801], [3.205, 3.399, 0.801], [-1.602, 6.798, 0.801], [-3.205, 3.399, 0.801], [1.602, 6.798, 0.801], [0.0, 3.399, 0.801], [3.205, 4.532, 2.403], [1.602, 1.133, 2.403], [0.0, 4.532, 2.403], [-1.602, 1.133, 2.403], [0.0, 0.0, 2.403], [-1.602, 5.665, 2.403], [-3.205, 4.532, 2.403], [1.602, 5.665, 2.403], [-1.602, 2.266, 4.006], [3.205, 3.399, 4.006], [1.602, 6.798, 4.006], [0.0, 3.399, 4.006], [1.602, 2.266, 4.006], [0.0, 7.931, 4.006], [-1.602, 6.798, 4.006], [-3.205, 3.399, 4.006], [-0.003, 4.529, 5.618], [-1.602, 1.13, 5.606], [-3.21, 4.534, 5.597], [1.598, 5.659, 5.61], [3.202, 4.529, 5.61], [1.597, 1.132, 5.612], [-0.002, -0.004, 5.608], [-1.606, 5.664, 5.615], [-3.215, 3.39, 7.183], [-1.607, 2.269, 7.203], [-0.003, 7.925, 7.212], [1.592, 6.793, 7.207], [1.596, 2.258, 7.222], [3.192, 3.395, 7.217], [-1.605, 6.798, 7.223], [0.002, 3.394, 7.236], [-3.212, 4.561, 8.733], [4.812, 5.63, 8.786], [-0.004, -0.003, 8.798], [3.19, 4.548, 8.811], [-1.592, 5.641, 8.827], [1.572, 1.126, 8.844], [1.58, 5.683, 8.842], [0.004, 4.533, 8.844], [-1.588, 2.27, 10.304], [-3.157, 3.454, 10.309], [3.181, 3.31, 10.337], [-1.598, 6.802, 10.378], [1.533, 6.872, 10.411], [1.564, 2.267, 10.4], [-0.062, 7.989, 10.443], [-0.021, 3.405, 10.515], [3.104, 5.945, 11.566], [-2.842, 4.059, 12.048], [3.287, 3.926, 12.128], [-1.362, 6.398, 12.353], [-1.216, 1.924, 12.517], [-4.649, 4.352, 12.675], [1.222, 2.147, 12.695], [5.812, 4.201, 12.813], [1.839, 4.374, 12.859], [-0.496, 4.211, 12.904], [1.118, 6.447, 12.955], [-2.93, 3.002, 13.945], [3.546, 5.287, 13.957], [-2.892, 5.304, 13.94], [3.437, 3.018, 14.016], [-0.541, 6.483, 14.77], [-0.507, 1.946, 14.81], [1.069, 4.213, 14.828], [-5.341, 4.218, 14.86], [1.869, 6.466, 15.685], [-1.315, 4.194, 15.671], [5.099, 4.184, 15.684], [1.864, 1.93, 15.704], [-2.107, 6.452, 16.565], [-2.113, 1.923, 16.575], [-3.727, 4.192, 16.604], [2.682, 4.218, 16.596], [0.276, 0.795, 17.436], [0.279, 5.33, 17.424], [0.274, 7.589, 17.433], [0.276, 3.065, 17.429], [2.681, 1.923, 18.281], [2.684, 6.457, 18.288], [-2.118, 4.187, 18.301], [4.29, 4.19, 18.301], [-4.531, 4.19, 19.198], [1.88, 4.19, 19.196], [-1.327, 1.927, 19.186], [-1.332, 6.457, 19.185], [1.075, 1.92, 20.057], [1.07, 6.453, 20.061], [5.896, 4.193, 20.092], [-0.507, 4.196, 20.093], [3.489, 5.325, 20.945], [-2.92, 5.323, 20.946], [3.475, 3.064, 20.948], [-2.935, 3.064, 20.946], [-0.531, 1.948, 21.775], [-0.534, 6.483, 21.782], [-5.302, 4.18, 21.841], [1.108, 4.18, 21.841]]}}], "notes_on_the_results": {"notes": ["the search could add or remove atoms at the chemical potentials given, as if from a reservoir, and the interface energy includes what that gained; had the two crystals been their only source, with pure elements left over, the same cells would give 2.13 J/m², or less if those elements reacted in turn"]}, "run_times": ["structure search with the learned potential PET-MAD (169 atoms): 954 s on 16 vCPUs (AMD EPYC).", "r²SCAN relaxation in our DFT code (169 atoms): 148 s on 16 vCPUs (AMD EPYC).", "r²SCAN single point in our DFT code (169 atoms): 722 s on 16 vCPUs (AMD EPYC)."]}